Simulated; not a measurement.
{"formula": "CaLa2SiN", "space_group": "P4/mmm", "property": "plasma frequency and Fermi velocity", "method": {"name": "r²SCAN", "program": "The DFT code and BoltzTraP2 26.3.1", "known_error": "In our tests on 28 metals, its plasma frequencies missed the measured ones by 13% in the median and were mostly too high, most of all in the magnets Fe and FeSn, at 1.7 and 2.6 times the measured."}, "notes": ["BoltzTraP2 interpolated the bands from 168 irreducible k-points. The sums over the Fermi surface are at 300 K, without spin–orbit coupling. The plasma frequency is Drude's, unscreened. All electrons are taken to have one mean free path λ, which isn't calculated. Correlations that make electrons heavier are left out."], "values": {"plasma_frequency_eV": 3.36, "rms_fermi_velocity_1e5_m_per_s": 4.94, "resistivity_times_mean_free_path_1e-16_ohm_m2": 22.0, "lowest_plasma_frequency_eV": 3.27, "highest_plasma_frequency_eV": 3.41, "resistivity_times_mean_free_path_along_best_axis_1e-16_ohm_m2": 21.2, "resistivity_times_mean_free_path_along_worst_axis_1e-16_ohm_m2": 23.7}, "structure": {"cell": {"a": 5.018, "c": 4.795}, "sites": [["Ca", "1a", 0, 0, 0], ["La", "2e", 0, 0.5, 0.5], ["Si", "1c", 0.5, 0.5, 0], ["N", "1b", 0, 0, 0.5]], "relaxed_in": "r²SCAN", "starting_structure": "a calculated one from the Alexandria database"}, "ground_state": {"method": "r²SCAN", "program": "dft", "energy_above_hull_meV_per_atom": 45, "magnetic_order": "none"}, "notes_on_the_results": {"notes": ["The plasma frequency is 3.41 eV in the ab plane and 3.27 along c, with a root mean square of 3.36. On their own k-mesh, these sums have 0.43 states per eV and atom at the Fermi level.", "The resistivity times λ is 21.2 × 10⁻¹⁶ Ω m² in the ab plane and 23.7 along c, with a harmonic mean of 22.0."]}, "run_times": {"this_property": ["r²SCAN single point with band energies, 3 runs (5 atoms, 360 k-points): from 10 s (bands at 70 k-points) to 17 s (bands at 320 k-points) on 4 vCPUs (AMD EPYC), summing to 37 s.", "BoltzTraP2, band interpolation and Boltzmann transport, 2 runs (5 atoms, 5 bands): 3 s (70 irreducible k-points) and 4 s (168 irreducible k-points) on 4 vCPUs (AMD EPYC).", "Together these used 2.9 vCPU-minutes."]}}